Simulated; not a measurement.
{"formula": "Cu2HgO4", "space_group": "I4_1/a", "property": "dielectric response", "method": {"name": "r²SCAN perturbation theory, at 0 K", "program": "dft"}, "notes": ["In our tests on crystals that have gaps under 1.5 eV and no Pb or Bi, the electronic permittivity was up to 40% off.", "Our six compounds of Cu had electronic permittivities 15 to 38% too high.", "The indices and the reflectance, at normal incidence, hold well below the gap and above the vibrations, and the polarisability is by Clausius and Mossotti's relation. A single permittivity is a mean over directions, and the single index and the reflectance follow from the mean electronic permittivity. The principal indices are listed lowest first, and the birefringence is their spread.", "Tensors have x along a and y in the plane of a and b, and a Born tensor is that of the atom at its site's listed position, with a row for each direction of the field.", "The listed frequencies are harmonic, at Γ and transverse, with each degenerate set given once. Stability away from Γ wasn't calculated.", "The values leave out spin–orbit coupling."], "caution": "Some of these results are doubtful; see the notes after them.", "values": {"static_permittivity": 15.9, "electronic_permittivity": 11.1, "ionic_permittivity": 4.75, "refractive_index": 3.34, "principal_refractive_indices": [3.066, 3.066, 3.817], "birefringence": 0.751, "reflectance_below_the_gap": 0.29, "electronic_polarisability_Å3_per_formula_unit": 14.3, "static_permittivity_tensor": [[14.3, 0, 0], [0, 14.3, 0], [0, 0, 19.1]], "electronic_permittivity_tensor": [[9.4, 0, 0], [0, 9.4, 0], [0, 0, 14.6]], "born_charges_e": [{"site": "Cu", "mean": 1.5, "tensor": [[1.91, 0.42, 0.17], [0.64, 0.75, 0.44], [0.75, 0.54, 1.85]]}, {"site": "Hg", "mean": 2.83, "tensor": [[2.89, -0.05, 0], [0.05, 2.89, 0], [0, 0, 2.7]]}, {"site": "O", "mean": -1.46, "tensor": [[-1.21, 0.32, 0.34], [0.19, -1.57, -0.48], [0.58, -0.65, -1.6]]}], "infrared_active_frequencies_cm-1": [109, 116, 169, 190, 198, 273, 328, 381, 561, 590, 656, 666], "permittivity_that_each_adds": [1.0, 2.17, 0.02, 0.01, 0.13, 0.19, 0.16, 0.04, 0.35, 0.0, 0.45, 0.24], "other_optical_frequencies_cm-1": [91, 99, 165, 189, 200, 244, 252, 353, 374, 461, 471, 499, 542, 575, 607, 651, 692], "highest_polar_longitudinal_frequency_cm-1": 686}, "structure": {"origin_choice": 2, "cell": {"a": 5.762, "c": 9.348}, "sites": [["Cu", "8c", 0, 0, 0], ["Hg", "4b", 0, 0.25, 0.625], ["O", "16f", 0.1367, 0.0211, 0.824]], "relaxed_in": "r²SCAN", "starting_structure": "a calculated one, made by putting other elements into a structure from the Materials Project or the Crystallography Open Database and relaxing it with the learned potential PET-OMat"}, "ground_state": {"method": "r²SCAN", "program": "dft", "energy_above_hull_meV_per_atom": 0, "magnetic_order": "none"}, "notes_on_the_results": {"notes": ["The k-mesh may be coarse for the vibrations. It wasn't refined further, since a small error in their forces would change the static permittivity by under 4%.", "The least direct gap is only 0.51 eV in r²SCAN, whose gaps are usually too narrow, so the electronic permittivity and the figures that follow from it may be too large. In our tests r²SCAN's ε∞ was 7% above measurement in GaAs, but 29% in Cu₂O, whose band edge has d states.", "Of the 4.75 that the ions add to the mean permittivity, 2.17 comes from the vibration at 116 cm⁻¹ (kinetic energy 47% Hg, 40% Cu and 12% O), 1.00 from that at 109 cm⁻¹ (44% Hg, 41% Cu and 15% O) and 0.45 from that at 656 cm⁻¹ (76% O and 24% Cu). The polar vibrations' mean frequency, weighted by what each adds and taken over inverse squares, is 136 cm⁻¹.", "The lowest optical vibration's kinetic energy is 100% Hg, and the highest one's 85% O and 15% Cu.", "The structure's symmetry forbids piezoelectricity.", "The remaining notes are on the crystal's structure and ground state.", "Learned potentials relaxed some other structures of this formula and put them higher, and DFT didn't calculate them, so one may still be lower.", "In r²SCAN, a gap as narrow as this crystal's is often half the real one, or less."], "on_the_method": {"known_error": "In our tests against measurements, in r²SCAN, electronic permittivities over 5, in transition metals' compounds, were typically 16% too high (12 crystals), and static ones under 20 in those compounds were 13% off (10, mostly measured at room temperature)."}}, "run_times": {"this_property": ["r²SCAN DFPT Γ-point phonons, permittivity and Born charges with their ground state (14 atoms, 245 k-points, further k-points of its own for the field's response): 63 s on 16 vCPUs (AMD EPYC)."]}}